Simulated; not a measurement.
{"material": "ZrO2 with Mg on 6.25% of the cation sites and compensating vacancies on 3.12% of the O sites, as a (111) film at -2% biaxial strain", "wanted": "its permittivity, stiffness and piezoelectric constants", "series": ["ZrO2 with n Mg on cation sites and n anion vacancies, in a cell of 32 formula units, as a (111) film at -2% strain: the number n changes", "Fluorite oxides with 2 Mg on cation sites and 2 anion vacancies, in a cell of 32 formula units, as a (111) film at -2% strain: the host changes", "ZrO2 with 2 X on cation sites and 2 anion vacancies, in a cell of 32 formula units, as a (111) film at -2% strain: the element X changes", "ZrO2 with 2 Mg on cation sites and 2 anion vacancies, in a cell of 32 formula units, as a (111) film: the strain changes"], "method": "Plane-wave PAW DFT in our DFT code, at 0 K, in a neutral periodic cell of 32 formula units, Zr30Mg2O62, with a smooth cutoff centred at 570 eV (510 in HSE06). Structures were searched with the learned potential PET-MAD, and relaxed on the forces of r²SCAN+rVV10. The cations are in one fixed quasi-random arrangement. Vacancies and guest anions are on the lowest sites that a search of each stress-free phase found. The search for the tetragonal phase leans against forms in which Hf and Zr lose their eighth bond, so such a form can lie lower. The film is a bulk cell with no surfaces, whose plane is held at this strain from the same composition's stress-free polar phase (positive is tensile). It can stretch and shear out of that plane. The other phases are clamped to that plane, each in the lowest of the orientations that fit it best. One that wasn't found may last in an orientation that fits less well. Values in r²SCAN, PBEsol and LDA are each relaxed again in that functional, on its own lattice. Gaps are between the last filled and the first empty level on four k-points that include Γ, after a search for lower electronic states, and HSE06's are on the r²SCAN+rVV10 structures. Optical permittivities and Born charges are by perturbation theory, on k-points that our DFT code refines. The ions' harmonic response, the stiffness and the Berry phases are by finite differences on the k-point (¼, ¼, ¼).", "definitions": "Permittivities are relative and at fixed strain, stiffnesses are at fixed field, and piezoelectric constants are the proper ones. All are those of one domain, with no part from moving walls, hopping defects or a change of phase. Axes 1, 2 and 3 are x, y and z, which lie along or near each cell's a, b and c. In the polar phase a is the long axis, and c points along the polarisation as counted from the fluorite structure. The tetragonal phase has a cell like the fluorite's, and its fourfold axis is that of its largest shift, which is usually a. d33f is along the normal of the film, with the plane across it clamped. A mean is a third of the trace. Stiffnesses are the slopes of the stress in the strained state, and C13 is that of σ3. The effective polar frequency is that at which one vibration with all the Born charges' strength would give the ions' part of the permittivity. The shifts are means along axis 3, for a field or a strain along it, and linearity is tested only there. Coordinations are Hoppe's effective ones.", "known_errors": ["Mean errors of r²SCAN+rVV10 against measurements at room temperature, with marks that were set beforehand: monoclinic and polar fluorites' static permittivity, 17% on 4 values (mark 25%); bulk yttria-stabilised zirconia's static permittivity, 21% on 4 values (mark 20%) and 44% on 1 change with doping, which misses; doped tetragonal and cubic films' static permittivity, 41% on 6 values (mark 25%), which misses; yttria-stabilised zirconia's optical permittivity, 9% on 1 value (mark 10%).", "For HfO2 and its alloys alone, the sizes were off by these amounts: static permittivity −31 to +145% (8 values).", "For ZrO2 and its alloys alone, the sizes were off by these amounts: static permittivity −11 to +27% (6 values); optical permittivity +9% (1 value).", "Laboratories differ by up to about half on these permittivities. Stiffnesses, piezoelectric constants, strained films and uncompensated vacancies weren't checked against measurements.", "Against denser k-meshes, in one or two doped cells, the semilocal permittivities, stiffnesses and e33 moved by 0.2% at most, and the shears' e by under 2%, but the one k-point splits tetragonal HfO2's two equal principal values by up to 6%.", "In 16 polar cells VASP, along our DFT code's patterns of shifts, differed on average by 2.9% in the ions' part of ε33, 3.7% in e33 and 0.6% in C33.", "In 3 doped hafnias, the standard deviation between two or three quasi-random arrangements was 0 to 2% in the monoclinic phase's mean static permittivity, 1 to 5% in the polar one's, 18 to 39% in the tetragonal one's and 7 to 43% in e33.", "In 5 doped zirconias, the standard deviation between two or three quasi-random arrangements was 0 to 1% in the monoclinic phase's mean static permittivity, 1 to 10% in the polar one's, 2 to 7% in the tetragonal one's and 3 to 32% in e33."], "phases": {"polar orthorhombic (Pca2₁)": {"not_found": "It relaxed to a structure nearer to the tetragonal phase. It ended 0.18 Å rms from the pure tetragonal phase, with 0 atoms over 0.7 Å from its sites, and 10% of the way to the polar phase."}, "tetragonal (P4₂/nmc)": {"orientation": "It has its fourfold axis at about 55° to the film's normal.", "mean_static_permittivity": {"r²SCAN+rVV10": 34.7, "r²SCAN": 38.6, "PBEsol": 37.2}, "static_permittivity_normal_to_the_film": {"r²SCAN+rVV10": 37.5, "r²SCAN": 42.3, "PBEsol": 39.8}, "static_permittivity's_principal_values": {"r²SCAN+rVV10": [20.1, 39.1, 45.0], "r²SCAN": [20.2, 42.7, 52.7], "PBEsol": [21.6, 41.7, 48.2]}, "mean_optical_permittivity": {"r²SCAN+rVV10": 4.95, "r²SCAN": 4.9, "PBEsol": 5.39}, "gap_eV": {"r²SCAN+rVV10": 4.53, "r²SCAN": 4.56, "PBEsol": 3.98, "HSE06": 5.66}, "lattice_constants_A": {"r²SCAN+rVV10": [5.08, 5.071, 5.142], "r²SCAN": [5.095, 5.087, 5.175], "PBEsol": [5.07, 5.061, 5.127]}, "share_of_Hf_and_Zr_with_eight_bonds_of_those_that_vacancies_allow": {"r²SCAN+rVV10": 0.98, "r²SCAN": 0.98, "PBEsol": 0.98}, "no_value": {"LDA": "Its stress-free polar phase wasn't found, so the film has no plane."}, "what_explains_them_in_r²SCAN+rVV10": {"angles_deg": [87.2, 89.0, 89.4], "volume_per_cation_site_A3": 33.07, "density_g_per_cm3": 5.928, "by_element": {"Mg": {"coordination": 5.1, "bond_A": 2.073, "bader_charge_e": 1.77, "mean_born_charge_e": 2.27, "shift_against_O_pm_per_MV_per_cm": 0.61}, "Zr": {"coordination": 6.7, "bond_A": 2.15, "bader_charge_e": 2.69, "mean_born_charge_e": 5.36, "shift_against_O_pm_per_MV_per_cm": 0.59}, "O": {"coordination": 3.4, "bond_A": 2.147, "bader_charge_e": -1.36, "mean_born_charge_e": -2.67}}, "mean_stress_in_the_plane_GPa": -2.5, "anions'_mean_tetragonal_shift_along_a_b_c_A": [0.0, 0.03, 0.22], "vacancies'_and_guest_anions'_sites": [{"what": "anion vacancy", "bonded_sites": ["Mg", "Zr", "Zr", "Zr"], "nearest_dopant_A": 2.0, "nearest_vacancy_A": 5.7}, {"what": "anion vacancy", "bonded_sites": ["Mg", "Zr", "Zr", "Zr"], "nearest_dopant_A": 2.0, "nearest_vacancy_A": 5.7}], "effective_polar_frequency_per_cm": 247, "ions'_part_of_the_permittivity_33": {"linear": 15.7, "between fields of ±1 MV/cm": 15.7}}}, "monoclinic (P2₁/c)": {"not_found": "It relaxed to a structure nearer to the tetragonal phase. It ended 0.19 Å rms from the pure tetragonal phase, with 0 atoms over 0.7 Å from its sites, and 10% of the way to the polar phase."}}, "changes": {"from": "ZrO2 with Mg on 6.25% of the cation sites and compensating vacancies on 3.12% of the O sites, as a (111) film at 0% biaxial strain", "the tetragonal phase's static permittivity normal to the film, with its fourfold axis at about 55° to the film's normal": {"r²SCAN+rVV10": 0.0, "r²SCAN": 3.8, "PBEsol": -0.9, "methods_agree_on_the_sign": "no"}}, "r²SCAN+rVV10_structure_of_the_tetragonal_phase": {"cell_A": [[10.154, 0.205, 0.293], [-0.114, 10.137, 0.293], [-0.114, 0.205, 10.281]], "fractional_positions": {"Mg": "0.9738 0.0130 0.9954; 0.5251 0.2353 0.2553", "Zr": "0.9910 0.4930 0.9990; 0.2313 0.2304 0.9882; 0.2663 0.7289 0.9894; 0.4934 0.0031 0.0071; 0.5118 0.4973 0.9908; 0.7385 0.2425 0.0018; 0.7578 0.7564 0.9972; 0.0055 0.2452 0.2436; 0.9871 0.7510 0.2598; 0.2675 0.0179 0.2624; 0.2326 0.5194 0.2613; 0.5079 0.7553 0.2517; 0.7603 0.0058 0.2489; 0.7411 0.4919 0.2534; 0.9993 0.9983 0.4946; 0.9876 0.4885 0.4999; 0.2512 0.2518 0.4993; 0.2506 0.7494 0.4993; 0.4990 0.0072 0.5023; 0.4910 0.4926 0.4960; 0.7383 0.2505 0.5051; 0.7419 0.7433 0.4994; 0.9999 0.2411 0.7484; 0.0079 0.7557 0.7547; 0.2477 0.9965 0.7513; 0.2482 0.4989 0.7514; 0.4995 0.2500 0.7561; 0.5113 0.7598 0.7508; 0.7606 0.9978 0.7456; 0.7569 0.5050 0.7512", "O": "0.1251 0.1138 0.1420; 0.1418 0.3811 0.1065; 0.1353 0.6743 0.1467; 0.3738 0.1345 0.1087; 0.3636 0.5740 0.1040; 0.3571 0.8672 0.1442; 0.6255 0.1115 0.1452; 0.6124 0.3673 0.1096; 0.6182 0.6200 0.1460; 0.6212 0.8675 0.0995; 0.8733 0.1368 0.1055; 0.8777 0.3809 0.1511; 0.8806 0.6283 0.1046; 0.8864 0.8810 0.1410; 0.1365 0.1277 0.3936; 0.1087 0.3796 0.3529; 0.1163 0.6255 0.4001; 0.1249 0.8802 0.3380; 0.3875 0.1381 0.3625; 0.3564 0.3949 0.3855; 0.3625 0.6441 0.3480; 0.3780 0.8865 0.3989; 0.6437 0.1136 0.4009; 0.6164 0.3703 0.3610; 0.6152 0.6237 0.3967; 0.6299 0.8698 0.3490; 0.8899 0.1165 0.3502; 0.8657 0.3705 0.3993; 0.8625 0.6199 0.3548; 0.8772 0.8689 0.3988; 0.1251 0.1246 0.6416; 0.1237 0.3772 0.6032; 0.1274 0.6294 0.6518; 0.1294 0.8786 0.6031; 0.3738 0.1237 0.6090; 0.3694 0.3697 0.6476; 0.3714 0.6189 0.5989; 0.3752 0.8711 0.6475; 0.6218 0.1253 0.6515; 0.6180 0.3753 0.6073; 0.6249 0.6263 0.6473; 0.6288 0.8766 0.6017; 0.8771 0.1230 0.5992; 0.8701 0.3717 0.6490; 0.8739 0.6220 0.6034; 0.8809 0.8730 0.6433; 0.1114 0.1102 0.8881; 0.1208 0.3619 0.8518; 0.1364 0.6042 0.9026; 0.1425 0.8534 0.8652; 0.3623 0.1206 0.8571; 0.3739 0.3681 0.9126; 0.3826 0.6228 0.8506; 0.3902 0.8687 0.8978; 0.6089 0.1318 0.9005; 0.6217 0.3794 0.8518; 0.6364 0.6284 0.8959; 0.6332 0.8778 0.8513; 0.8552 0.1348 0.8498; 0.8689 0.3786 0.9016; 0.8837 0.6246 0.8539; 0.8825 0.8780 0.8897"}}, "run_times": ["one phase's search with PET-MAD, and its r²SCAN+rVV10 relaxations in our DFT code, 6 runs (94 atoms): 990 to 5,888 s each on 4 vCPUs (AMD EPYC).", "one phase's r²SCAN+rVV10 relaxations in our DFT code as a clamped film, with starts and steps from PET-MAD, 3 runs (94 atoms): 543 to 774 s each on 8 vCPUs (Intel Xeon).", "r²SCAN+rVV10 relaxations and responses to fields and strains, for 1 phase, in our DFT code (94 atoms): 1,778 s on 16 vCPUs (Intel Xeon).", "the phases relaxed again in r²SCAN, in our DFT code, with steps from PET-MAD (94 atoms): 85 s on 8 vCPUs (AMD EPYC).", "r²SCAN relaxations and responses to fields and strains, for 1 phase, in our DFT code (94 atoms): 278 s on 16 vCPUs (AMD EPYC).", "the phases relaxed again in PBEsol, in our DFT code, with steps from PET-MAD (94 atoms): 143 s on 8 vCPUs (Intel Xeon).", "PBEsol relaxations and responses to fields and strains, for 1 phase, in our DFT code (94 atoms): 245 s on 16 vCPUs (AMD EPYC).", "the phases relaxed again in LDA, in our DFT code, with steps from PET-MAD (94 atoms): 81 s on 8 vCPUs (AMD EPYC).", "HSE06 single points in our DFT code, with a search for lower electronic states (94 atoms): 12 s on one H100."]}